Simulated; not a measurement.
{"formula": "Fe3P", "space_group": "I-4", "property": "relaxed structure and ground state", "method": {"name": "vdW-DF-cx", "program": "VASP 6.6.1", "in_general": "The crystal is relaxed with density functional theory in VASP, a plane-wave PAW code, using vdW-DF-cx, a nonlocal van der Waals functional, with spin. DFT starts from a learned potential's guess (PET-MAD or PET-OMat) where that lies near the starting structure, and from the starting structure too where the guess goes far. A few collinear magnetic orders are tried wherever a moment survives, and the relaxation keeps the starting symmetry unless such an order lowers it. All this is at 0 K, for perfectly ordered crystals, without zero-point energy, spin–orbit coupling or a Hubbard U. VASP gives the energies, forces and stresses, and our own optimiser moves the atoms and the cell, with the stress corrected for the finite cutoff.", "caveats": ["This functional's exchange is a GGA's, which makes a magnetic insulator's gap far too narrow, or closes it. In our test rev-vdW-DF2 gave NiCl₂ 1.0 eV, where HSE06 gave 4.2."]}, "notes": ["This functional's exchange is a GGA's, which makes a magnetic insulator's gap far too narrow, or closes it. In our test rev-vdW-DF2 gave NiCl₂ 1.0 eV, where HSE06 gave 4.2."], "structure": {"cell": {"a": 8.935, "c": 4.33}, "sites": [["Fe", "8g", 0.031, 0.1379, 0.239], ["Fe", "8g", 0.0781, 0.6059, 0.0174], ["Fe", "8g", 0.1709, 0.7203, 0.4915], ["P", "8g", 0.0445, 0.2094, 0.7431]], "relaxed_in": "vdW-DF-cx", "starting_structure": "a calculated one from the Materials Project", "before_relaxation": {"space_group": "I-4", "cell": {"a": 9.099, "c": 4.389}, "sites": [["Fe", "8g", 0.0269, 0.1384, 0.2481], ["Fe", "8g", 0.0817, 0.6032, 0.0112], ["Fe", "8g", 0.1709, 0.717, 0.4893], ["P", "8g", 0.0425, 0.2062, 0.7467]]}}, "values": {"volume_Å3_per_atom": 10.8, "density_g_per_cm3": 7.63, "formation_energy_eV_per_atom": -0.397, "band_gap_eV": 0.0, "magnetic_order": "ferromagnetic", "net_spin_moment_μB_per_formula_unit": 5.39, "largest_atomic_spin_moment_μB": 2.12}, "notes_on_the_results": {"notes": ["Relaxed Fe₃P: space group I-4, 16 atoms in the primitive cell, 10.80 Å³ per atom, 7.63 g/cm³", "Neighbours: Fe1 has 4 P (1 at 2.24, 2 at 2.28 and 1 at 2.31 Å) and 10 Fe at 2.46 to 2.88 Å. Fe2 has 2 P at 2.28 and 2.31 Å and 12 Fe at 2.35 to 2.85 Å. Fe3 has 3 P (1 at 2.22, 1 at 2.30 and 1 at 2.36 Å) and 10 Fe at 2.44 to 2.78 Å. P has 9 Fe at 2.22 to 2.36 Å.", "Formation energy: −0.397 eV per atom, from ferromagnetic bcc Fe (space group Im-3m) and black P (space group Cmce; measured enthalpies usually start from red P or else from white P, which lies higher).", "Magnetism: ferromagnetic, with a net moment of 5.39 μB per formula unit (μ₀M = 1.454 T). The moments within atomic spheres, whose radii are about 0.4 of each atom's shortest bond and so grow with it, are Fe1 1.45, Fe2 2.12, Fe3 1.89, P −0.08 μB.", "This is the lowest state found from 24 collinear starts. On the structure relaxed from parallel spins, rougher runs with fewer k-points give the states these energies in meV per Fe, by the share of pairs that are opposed: parallel, 0; none of Fe2–Fe3 at 2.44 Å, none of Fe1–Fe3 at 2.46 Å, all at 2.53 Å and none at 2.60 Å, +45; all of Fe2–Fe3 at 2.44 Å, none of Fe1–Fe3 at 2.46 Å, none at 2.53 Å and none at 2.60 Å, +72. With each relaxed and with the full k-points, the best other state lies 38 meV per Fe higher. The list leaves out further states, from +84 up.", "Band gap (vdW-DF-cx): none, so it is a metal. The density of states at the Fermi level, averaged over about 0.1 eV, is 0.78 per eV per atom. Its spin polarisation is 22%, in favour of the minority spin."]}, "run_times": {"this_calculation": ["VASP, vdW-DF-cx single point, 27 runs: from 99 s (16 atoms, 24 k-points, spin-polarised, light settings) to 4.2 h (32 atoms, 80 k-points, spin-polarised, light settings) on 32 vCPUs, summing to 14 h.", "The learned potential PET-OMat, finite-difference Hessian to precondition DFT's relaxation, 3 runs: from 12 s (32 atoms) to 14 s (16 atoms) on 4 vCPUs (AMD EPYC), summing to 38 s.", "VASP, vdW-DF-cx relaxation, 3 runs (spin-polarised, 5 steps): from 23 min (16 atoms, 160 k-points) to 62 min (32 atoms, 72 k-points) on 32 vCPUs (AMD EPYC), summing to 2.4 h.", "VASP, vdW-DF-cx single point with band energies (16 atoms, 320 k-points, bands at 101 k-points, spin-polarised): 9.1 min on 32 vCPUs (Intel Xeon).", "Together these used 521 vCPU-hours."]}}